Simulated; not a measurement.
{"series": "Guests making the same hops into vacancies of amorphous MoN, in which only the guest changes", "guest": "Ga", "host": "amorphous MoN", "what": "One Ga atom on a site of Mo, hopping into a vacancy of that site's element beside it. A real glass needn't diffuse by vacancies, which can close up, above all when it's warm.", "method": "Plane-wave PAW DFT in our DFT code, in neutral cells at the host's own lattice, with a Gaussian smearing of 0.1 eV and no vibrational terms. r²SCAN relaxed the atoms to about 0.025 eV/Å, and ran climbing-image elastic bands to 0.06, at the one k-point (¼, ¼, ¼) and without the program's default test that a top has only one unstable direction. Its energies are single points with a search for lower electronic states, on a shifted 2×2×2 mesh, with a smooth cutoff centred on 510 eV, and are extrapolated to no smearing. PBEsol and RPBE have the same structures, scaled to the host's volume in that functional, with no relaxation or search of their own, so a very low barrier can come out negative. They start from r²SCAN's state, or for a foreign guest from V to Ni afresh, with a moment on it.", "search": "The learned potential PET-MAD-S 1.6 tried 24 random vacancies, each with up to three of its nearest like atoms. 24 stayed open at both ends of a hop with a barrier, and each took its easiest such hop. r²SCAN ran 12 of them for the host's own atom, and these are among those that it confirmed. So they aren't a fair sample of all its sites, and probably favour that atom over a guest. A guest starts from that atom's band. The potential also relaxed three bowed paths for it, and r²SCAN ran the lowest that went another way, if that was about as low. Other neighbours' hops, and the vacancy's way back round the guest, weren't tried.", "definitions": "The substitution energy is that of exchanging a host atom for the guest, with both elements as reservoirs. It and the binding count from any lower state to which the host relaxed once its atom was put back (host_settled_by_eV). A vacancy's formation energy is against its own element too. The binding is positive where the guest makes the vacancy cheaper to form. The barrier is the path's top over its start. The activation over the host's own atom is the guest's barrier, less that atom's on the same hop and less the binding. An element's reference is its crystal, relaxed in each functional: orthorhombic (α) Ga; body-centred cubic Mo. A rate is (kT/h) exp(−barrier/kT), with that prefactor assumed, for a guest that is already at the start. It ignores the hop back, and so is no rate of diffusion. Neighbours lie within 0.45 Å of the sum of the two covalent radii. Charges and volumes are Bader's, and are null where the program warned of unstable basins at or beside the guest, and for Be, whose charges proved erratic. Moments are Hirshfeld's, and in a host that is otherwise no magnet a small one on the cell alone may be an artefact. atoms_near lists those within 3.6 Å of the guest, by their x, y and z from it in Å. band is at the one k-point, and gives each image's distance of the guest from its start in Å, and its energy in eV. Of the other bands, an unfinished one was usually stopped as too high, so its top is no saddle, and one to no well ends under 0.05 eV below its top. band's_warnings are the program's own codes. estimated_change_at_a_relaxed_volume_eV comes from the pressures and the bulk modulus, and isn't included in any value.", "lab_check": "This sort of host hasn't been checked. In metallic glasses, changes between guests in the main method's mean activation over the host's own atom missed those in measured activation energies of diffusion by 105% of their size.", "known_errors": "Sites differ, and one guest's barriers in one host scatter by a median 60% of their mean. A missed path leaves a barrier too high. Twice as many bowed paths from another seed moved 48 barriers by a mean of 0.000 eV (0.0% of their mean size). Going from the one k-point to the mesh moved 1309 barriers of voids and vacancies by a mean of 0.05 eV (5% of their mean size), and a 3×3×3 mesh then moved 16 voids' barriers by a mean of 0.02 eV (1% of their mean size). VASP's r²SCAN, on the same structures, differed from 23 barriers by a mean of 0.005 eV (0.5% of their mean size). The test of a top's order left 13 voids' barriers unchanged, 12 of them in metallic glasses. Three more, in trial cells of nitrides, gave no comparison, as the repeat found a lower start. No larger cell was tried.", "the_host": {"cells": "3 periodic cells with no surface, chosen from four or five for a low energy and no strong Bragg peak, though so small a cell can be partly ordered or demixed. Learned potentials quenched them from the melt (NEP89, under 1 GPa, at about 400 K/ps; PET-MAD-S 1.6 at about 200 K/ps), with springs to keep hot anions from pairing. The learned PET-MAD-S 1.6 annealed each briefly and kept whichever of 430 or more local disturbances, swaps of unlike atoms among them, lowered it, and r²SCAN relaxed it to about zero stress. Such a glass can still settle further, and a deposited film can be more porous, less pure or crystalline.", "atoms_in_a_cell": {"Mo": 56, "N": 56}, "in_r²SCAN_without_spin": {"density_g_cm3": 7.95, "one_cell's_rough_bulk_modulus_GPa": 240, "states_at_the_Fermi_level_per_eV_and_atom": 0.39, "mean_Bader_charges_e": {"Mo": 1.4, "N": -1.4}}}, "over_the_hops": {"on_Mo_sites": {"substitution_energy_eV": {"count": 4, "mean": {"r²SCAN": 1.43, "PBEsol": 1.5, "RPBE": 1.44}, "r²SCAN's_range": [0.54, 1.79], "r²SCAN's_standard_error": 0.3, "methods'_agreement_beyond_0.05_eV": {"on_each_member's_sign": {"agree": 4, "disagree": 0}, "on_each_pair's_order": {"agree": 4, "disagree": 1, "too_close_to_tell": 1}}}, "binding_to_the_vacancy_eV": null, "barrier_eV": {"count": 2, "mean": {"r²SCAN": 0.66, "PBEsol": 0.64, "RPBE": 0.58}, "r²SCAN's_range": [0.66, 0.67], "r²SCAN's_standard_error": 0.01, "methods'_agreement_beyond_0.05_eV": {"on_each_member's_sign": {"agree": 2, "disagree": 0}, "on_each_pair's_order": {"agree": 0, "disagree": 0, "too_close_to_tell": 1}}}, "activation_over_the_host's_own_atom_eV": null}}, "hops": [{"hop": 1, "cell": 1, "between_sites_of": "Mo", "no_binding": "Beside the vacancy the guest led to an arrangement that is lower for the host's own atom too, and that gain would count as binding.", "doubts": ["Some of these results are doubtful; see the notes after them."], "barrier_eV": {"r²SCAN": 0.66, "PBEsol": 0.68, "RPBE": 0.68}, "end_over_start_eV": {"r²SCAN": -0.35, "PBEsol": -0.2, "RPBE": -0.34}, "substitution_energy_eV": {"r²SCAN": 1.79, "PBEsol": 1.86, "RPBE": 1.84}, "barrier_of_the_host's_own_atom_eV": {"r²SCAN": 0.97, "PBEsol": 1.08, "RPBE": 1.12}, "vacancy's_formation_energy_with_no_guest_eV": {"PBEsol": 2.92, "RPBE": 2.32}, "log10_of_the_hop's_rate_per_s": {"100 °C": {"r²SCAN": 4.0, "PBEsol": 3.7, "RPBE": 3.6, "spread": 0.4}, "400 °C": {"r²SCAN": 8.2, "PBEsol": 8.1, "RPBE": 8.0, "spread": 0.2}}, "in_r²SCAN": {"with_no_vacancy": {"distance_from_the_site_Å": 0.2, "neighbours": {"Mo": {"count": 8, "shortest_Å": 2.72, "mean_Å": 2.89}, "N": {"count": 3, "shortest_Å": 1.97, "mean_Å": 2.14}}, "charge_e": 0.84, "volume_Å³": 11.0, "moment_μB": 0.0}, "at_the_start": {"neighbours": {"Mo": {"count": 6, "shortest_Å": 2.67, "mean_Å": 2.84}, "N": {"count": 2, "shortest_Å": 2.02, "mean_Å": 2.04}}, "charge_e": 0.74, "volume_Å³": 12.6, "moment_μB": 0.0, "atoms_near": "N 0.41 1.85 -0.67; N 1.53 -0.87 -1.06; N 0.74 -1.87 1.63; N -1.45 -2.07 -0.62; Mo 0.61 0.04 2.59; Mo -2.65 -0.47 0.01; Mo -1.07 1.48 -2.05; Mo 2.50 -1.19 0.83; Mo 1.82 2.21 0.76; N -2.55 1.45 -0.79; N 0.42 2.06 2.21; Mo 0.70 -0.56 -2.96; Mo -1.73 -1.35 -2.47; Mo -0.89 -3.08 1.12; N -2.25 -1.76 1.91; Mo 3.14 0.47 -1.42"}, "at_the_top": {"neighbours": {"Mo": {"count": 6, "shortest_Å": 2.65, "mean_Å": 2.83}, "N": {"count": 2, "shortest_Å": 2.06, "mean_Å": 2.07}}, "charge_e": 0.69, "volume_Å³": 13.0, "moment_μB": 0.0, "cell's_moment_μB": 0.4}, "moving_most_across_the_top": "Mo, 5.3 Å from the guest", "at_the_end": {"neighbours": {"Mo": {"count": 7, "shortest_Å": 2.72, "mean_Å": 2.91}, "N": {"count": 3, "shortest_Å": 1.96, "mean_Å": 2.01}}, "charge_e": 1.05, "volume_Å³": 10.9, "moment_μB": 0.0}, "jump_Å": 2.67, "neighbours_left_behind": 6, "other_atoms_that_moved_over_1_Å": ["Mo 1.2", "N 1.1"], "band": [[0.0, 0.0], [0.1, 0.64], [0.1, 0.45], [0.1, 0.56], [0.2, 0.12], [0.5, 0.24], [1.4, -0.04], [1.4, 0.27], [1.8, 0.2], [2.3, -0.02], [2.7, -0.37]], "moved_with_spin": false, "rise_in_the_cell's_pressure_from_start_to_top_GPa": -0.54, "estimated_change_at_a_relaxed_volume_eV": {"barrier": -0.03}}, "notes_on_the_results": {"doubts": ["The motion across the top is chiefly that of other atoms, so the barrier of the hopping atom's own step may differ."]}}, {"hop": 2, "cell": 1, "between_sites_of": "Mo", "no_barrier": "The guest hardly rests at its start, as its path rises by under 0.05 eV, on the band or in the single points.", "no_binding": "The pair falls from its start with hardly any barrier, so that is no resting place.", "substitution_energy_eV": {"r²SCAN": 1.66, "PBEsol": 1.85, "RPBE": 1.79}, "barrier_of_the_host's_own_atom_eV": {"r²SCAN": 1.17, "PBEsol": 1.1, "RPBE": 1.17}, "vacancy's_formation_energy_with_no_guest_eV": {"r²SCAN": 1.93, "PBEsol": 2.22, "RPBE": 1.52}, "in_r²SCAN": {"with_no_vacancy": {"distance_from_the_site_Å": 0.3, "neighbours": {"Mo": {"count": 6, "shortest_Å": 2.83, "mean_Å": 2.94}, "N": {"count": 5, "shortest_Å": 1.91, "mean_Å": 2.06}}, "charge_e": 1.7, "volume_Å³": 7.7, "moment_μB": 0.0}, "at_the_start": {"neighbours": {"Mo": {"count": 4, "shortest_Å": 2.86, "mean_Å": 3.02}, "N": {"count": 4, "shortest_Å": 1.89, "mean_Å": 2.02}}, "charge_e": 1.67, "volume_Å³": 9.3, "moment_μB": 0.0, "atoms_near": "N -1.58 0.88 0.53; N 0.97 -1.51 0.77; N 1.45 1.32 -0.26; N -1.42 -1.50 -0.92; N -0.72 1.13 -2.30; N 1.59 -1.05 -1.88; Mo 2.68 -0.97 -0.20; Mo -2.70 -0.90 0.56; Mo 0.09 -2.36 -2.06; N 0.28 2.07 2.38; Mo 0.70 2.54 -1.81; Mo -1.36 2.70 1.16; Mo 1.21 3.04 0.87; Mo 0.88 0.04 -3.47"}}}, {"hop": 3, "cell": 2, "between_sites_of": "Mo", "no_binding": "Beside the vacancy the guest led to an arrangement that is lower for the host's own atom too, and that gain would count as binding.", "doubts": ["Some of these results are doubtful; see the notes after them."], "barrier_eV": {"r²SCAN": 0.67, "PBEsol": 0.6, "RPBE": 0.47}, "end_over_start_eV": {"r²SCAN": 0.22, "PBEsol": 0.25, "RPBE": 0.13}, "substitution_energy_eV": {"r²SCAN": 0.54, "PBEsol": 0.53, "RPBE": 0.55}, "barrier_of_the_host's_own_atom_eV": {"r²SCAN": 1.79, "PBEsol": 1.87, "RPBE": 1.65}, "vacancy's_formation_energy_with_no_guest_eV": {"r²SCAN": 1.06, "PBEsol": 1.34, "RPBE": 0.83}, "log10_of_the_hop's_rate_per_s": {"100 °C": {"r²SCAN": 3.8, "PBEsol": 4.8, "RPBE": 6.6, "spread": 2.8}, "400 °C": {"r²SCAN": 8.1, "PBEsol": 8.7, "RPBE": 9.6, "spread": 1.5}}, "host_settled_by_eV": {"r²SCAN": 0.22}, "in_r²SCAN": {"with_no_vacancy": {"distance_from_the_site_Å": 0.5, "neighbours": {"Mo": {"count": 6, "shortest_Å": 2.64, "mean_Å": 2.9}, "N": {"count": 2, "shortest_Å": 1.99, "mean_Å": 2.02}}, "charge_e": 0.68, "volume_Å³": 12.7, "moment_μB": 0.0, "cell's_moment_μB": 0.0}, "at_the_start": {"neighbours": {"Mo": {"count": 4, "shortest_Å": 2.66, "mean_Å": 2.97}, "N": {"count": 3, "shortest_Å": 2.01, "mean_Å": 2.09}}, "charge_e": 0.94, "volume_Å³": 12.9, "moment_μB": 0.0, "cell's_moment_μB": 0.5, "atoms_near": "N -0.88 -1.61 0.82; N 0.59 -1.46 -1.42; N -1.17 0.57 -1.72; Mo 0.76 2.16 1.35; N -0.95 2.46 0.38; N 1.95 -1.58 1.34; Mo 2.31 -1.70 -0.58; Mo -0.23 2.75 -1.46; Mo -0.53 -3.02 -0.74; Mo 2.80 1.36 -0.97; Mo -0.67 -1.17 -2.98; Mo -2.75 -1.16 1.46; N 1.45 1.96 -2.30; Mo -3.03 -0.18 -1.49; N 2.70 1.85 0.90; Mo 2.88 0.06 1.82; N -3.22 0.73 0.90; N 1.41 0.85 3.04; Mo -2.11 1.99 1.99; Mo 0.37 -2.97 1.87"}, "at_the_top": {"neighbours": {"Mo": {"count": 5, "shortest_Å": 2.7, "mean_Å": 2.89}, "N": {"count": 2, "shortest_Å": 2.2, "mean_Å": 2.24}}, "charge_e": 0.7, "volume_Å³": 15.2, "moment_μB": 0.0, "cell's_moment_μB": 0.3}, "moving_most_across_the_top": "the guest", "at_the_end": {"neighbours": {"Mo": {"count": 8, "shortest_Å": 2.69, "mean_Å": 2.95}, "N": {"count": 3, "shortest_Å": 2.0, "mean_Å": 2.15}}, "charge_e": 0.82, "volume_Å³": 13.5, "moment_μB": 0.0, "cell's_moment_μB": 0.4}, "jump_Å": 2.45, "neighbours_left_behind": 6, "other_atoms_that_moved_over_1_Å": [], "band": [[0.0, 0.0], [0.0, 0.01], [0.2, 0.27], [0.3, 0.15], [0.4, 0.11], [0.4, 0.16], [0.6, 0.3], [1.0, 0.6], [1.5, 0.65], [2.1, 0.39], [2.5, 0.18]], "moved_with_spin": false, "rise_in_the_cell's_pressure_from_start_to_top_GPa": 0.47, "estimated_change_at_a_relaxed_volume_eV": {"barrier": 0.0}}, "notes_on_the_results": {"doubts": ["At the start, a host atom lies over 1 Å from its place in the hop of the host's own atom.", "At the end, a host atom lies over 1 Å from its place in the hop of the host's own atom."]}}, {"hop": 4, "cell": 3, "between_sites_of": "Mo", "no_barrier": "The guest hardly rests at its start, as its path rises by under 0.05 eV, on the band or in the single points.", "no_binding": "The pair falls from its start with hardly any barrier, so that is no resting place.", "substitution_energy_eV": {"r²SCAN": 1.73, "PBEsol": 1.75, "RPBE": 1.58}, "barrier_of_the_host's_own_atom_eV": {"r²SCAN": 1.16, "PBEsol": 1.19, "RPBE": 1.07}, "vacancy's_formation_energy_with_no_guest_eV": {"PBEsol": 1.6, "RPBE": 0.71}, "in_r²SCAN": {"with_no_vacancy": {"distance_from_the_site_Å": 0.3, "neighbours": {"Mo": {"count": 6, "shortest_Å": 2.55, "mean_Å": 2.85}, "N": {"count": 3, "shortest_Å": 1.96, "mean_Å": 2.04}}, "charge_e": 1.06, "volume_Å³": 11.0, "moment_μB": 0.0}, "at_the_start": {"neighbours": {"Mo": {"count": 4, "shortest_Å": 2.65, "mean_Å": 2.84}, "N": {"count": 3, "shortest_Å": 1.89, "mean_Å": 1.97}}, "charge_e": 1.25, "volume_Å³": 11.3, "moment_μB": 0.0, "cell's_moment_μB": 0.1, "atoms_near": "N 1.12 -0.50 1.44; N -0.84 -1.16 -1.30; N -1.56 0.16 1.36; Mo 0.24 2.45 -0.99; N 1.68 2.00 0.63; Mo -1.73 0.58 -2.14; Mo -2.56 -1.38 -0.30; N 0.21 0.92 -2.77; N -1.99 2.11 -0.58; Mo -0.11 0.37 2.95; N -1.82 -2.33 1.28; N 1.66 -2.08 -1.93; Mo 2.53 0.70 2.13; Mo -2.44 1.92 1.38; Mo 0.01 -1.51 -3.06"}}}], "run_times": ["r²SCAN relaxations and elastic bands in our DFT code, for a hop into a vacancy, 8 runs (111 atoms): 40 to 77 s each on one H100.", "searches for lower electronic states, and single points in r²SCAN, PBEsol and RPBE, in our DFT code, 6 runs (111 to 112 atoms): 28 to 104 s each on one H200.", "a search for paths on the learned potential PET-MAD-S 1.6, 4 runs (111 atoms): 554 to 657 s each on 4 vCPUs (AMD EPYC, Intel Xeon).", "searches for lower electronic states, and single points in r²SCAN, PBEsol and RPBE, in our DFT code, 10 runs (111 to 112 atoms): 33 to 168 s each on one H100.", "r²SCAN relaxations in our DFT code, of a guest on the host's site, 4 runs (112 atoms): 133 to 246 s each on 8 vCPUs (AMD EPYC 9755).", "r²SCAN relaxation of an element's crystal in our DFT code, 2 runs (1 to 4 atoms): 9 to 23 s each on 8 vCPUs (AMD EPYC).", "PBEsol relaxation of an element's crystal in our DFT code, 2 runs (1 to 4 atoms): 7 to 18 s each on 8 vCPUs (AMD EPYC).", "RPBE relaxation of an element's crystal in our DFT code, 2 runs (1 to 4 atoms): 6 to 18 s each on 8 vCPUs (AMD EPYC)."]}